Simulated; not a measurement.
{"formula": "MgZr2Ni9", "space_group": "P4/mmm", "property": "optical response and colour of a metal", "method": {"name": "r²SCAN", "program": "dft", "known_error": "In our tests on 21 metals, its reflectance near 633 nm missed the measured one by 4 percentage points in the median, but by 19 to 28 in copper, TiN and AuAl₂, and in an earlier test by 38 in VN."}, "notes": ["The spectrum is that of independent particles, without local fields or spin–orbit coupling. The free electrons' damping isn't calculated, but taken as 0.1 eV. The transitions between bands are smeared by 0.1 eV, and their lifetimes, which would smooth peaks and dips, are left out.", "A reflectance is a flat surface's at normal incidence, and the colour is that of its mirror reflection in daylight. They and ε are means over polarisations. The film is free-standing and has that mean ε, and the sunlight is AM1.5G. The sphere is far smaller than the wavelength, and a value for a range is a mean over photon energy.", "These are the figures of the magnetic order that is given, and can change much with that order. The plasma energy and colour can be far off if the moments are false.", "The lowest plasmon is taken as the first energy at which ε₁ rises through zero with an ε₂ under 2, or under 5 if that zero is sharp. The strongest peak of energy loss can lie far higher. Over 8 eV ε₁ often grazes zero, so the plasmon can be many eV wide, and another zero could have counted. Its energy hasn't been tested against measurement.", "The remaining notes are on the crystal's structure and ground state.", "r²SCAN can give a metal moments that are too large, or that the real one lacks, and can choose the wrong order."], "caution": "The crystal's structure or ground state is in some doubt; see the notes after the results.", "structure": {"cell": {"a": 3.693, "c": 10.951}, "sites": [["Mg", "1a", 0, 0, 0], ["Zr", "2g", 0, 0, 0.3273], ["Ni", "1c", 0.5, 0.5, 0], ["Ni", "2e", 0, 0.5, 0.5], ["Ni", "2h", 0.5, 0.5, 0.3314], ["Ni", "4i", 0, 0.5, 0.1598]], "relaxed_in": "r²SCAN", "starting_structure": "a calculated one from the Alexandria database"}, "values": {"unscreened_plasma_energy_of_free_electrons_eV": 2.99, "least_unscreened_plasma_energy_over_polarisations_eV": 2.56, "polarisation_of_plasmon_and_onset": "across c", "lowest_plasmon_eV": 14.71, "interband_onset_eV": null, "reflectance_percent": {"450 nm": 61, "550 nm": 62, "633 nm": 67, "650 nm": 67}, "permittivity_at_633_nm": {"ε1": -6.5, "ε2": 39}, "interband_ε2": {"0.5 eV": 28, "0.75 eV": 17, "1 eV": 25, "1.25 eV": 34, "1.5 eV": 52, "2 eV": 37, "3 eV": 19, "5 eV": 7.2}, "plasmonic_quality_−ε1/ε2_at_633_nm": 0.16, "colour_CIELAB": {"L*": 83, "a*": 3, "b*": 2, "C*": 3}, "sunlight_absorbed_by_an_opaque_piece_percent": 39, "daylight_through_a_10_nm_film_percent": 14, "width_of_hyperbolic_range_eV": 0.0, "absorption_of_a_small_sphere_in_water_um2_per_um3": {"400 to 700 nm": 10, "700 to 1350 nm": 2.1}, "mean_interband_ε2_from_800_to_2500_nm": 30}, "ground_state": {"method": "r²SCAN", "program": "dft", "energy_above_hull_meV_per_atom": 50, "magnetic_order": "ferromagnetic", "kind_of_order_is_decided_in_this_method": false}, "notes_on_the_results": {"notes": ["The free electrons' plasma energy is 2.99 eV (3.2 across c and 2.6 along c). The plasmon is given for light polarised across c, where the crystal conducts best. That polarisation's ε₁ first rises through zero at 0.56 eV, but with an ε₂ of 27 that is too damped to count as a plasmon. The lowest zero that is sharp, or has little loss, is the plasmon at 14.71 eV.", "Up to 8 eV, the mean ε₂ of the transitions between bands has a local peak of 52 at 1.6 eV. For light polarised across c, the ε₂ of the transitions between bands is already over 1 at 0.3 eV, the lowest energy that is looked at, so no onset is given. A clear window, in which it stays under 1 just above the plasmon, is looked for only where the plasmon lies under 5 eV.", "At 633 nm, depending on the polarisation, it reflects 65% across c and 69% along c, a contrast of 4 points.", "The absorption of a small sphere of it in water has no strong, clear peak between 0.5 and 5 eV, but rises to 70 μm² per μm³ by 5 eV. The sphere's plasmon needs ε₁ near −3.5 and a small ε₂.", "From 0.45 eV to 0.56 eV, ε₁ is negative for one polarisation and positive for another. But to count as hyperbolic it has to be larger in size than ε₂ in both, and no such range is 0.05 eV wide. Within that stretch it comes nearest at 0.52 eV, where ε is −5.3 + 32i across c and 4.7 + 33i along c.", "The remaining notes are on the crystal's structure and ground state.", "The magnetic order is undecided, since the lowest states are too close to rank with confidence."]}, "run_times": {"this_property": ["r²SCAN single point with independent-particle optics (12 atoms, 784 k-points, 196-point k-mesh for the optics, 202 bands, k·p interpolation between the k-points, spin-polarised): 1.9 min on 16 vCPUs (Intel Xeon)."]}}